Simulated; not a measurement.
{"formula": "CaNiPdSi2", "space_group": "I-4m2", "property": "orbital make-up of the electronic states", "method": {"name": "r²SCAN, with Löwdin's projections of the states", "program": "our DFT code", "known_error": "In our tests on 61 crystals, our DFT code and VASP agreed within 0.05 eV on a centre and 1 point on a share nine times in ten, but another choice of orbitals often changes a share by 10 to 60% of itself, and typically moves a centre by 0.1 eV, or by 0.3 for an early metal's d and 0.7 for a metal's p."}, "notes": ["Our DFT code projects the states on free atoms' orbitals, made orthogonal by Löwdin's method, and our own script averages over energy, so counts and shares are approximate.", "A shell's centre is the mean energy of the middle 80% of its filled states, over all its element's atoms, and its marks are the means around their 10% and 90% points. Its count includes its share of the bonds, so a formally empty shell has one too.", "Energies are from the Fermi level, and states are counted down to −12 eV, or −17 for Si 3p. A shell may have gaps between its marks, so its centre is a mean and needn't be a level. Weight in a distant band can pull a mark far out, and the centre too.", "Densities of states are of both spins, and are converged to about 5%, except beside narrow peaks and in dips. Those at the Fermi level are averaged over about 0.1 eV, so beside a steep edge they take in its tail.", "The rest of the states lies in shells that aren't named, such as most elements' outer s, or in no orbital, as between the atoms. Most metals' empty p shells aren't projected on, so their neighbours' counts and shares take in part of that weight.", "The empty d shell of Ca is projected on for the shares, and not for the counts.", "The d shell of Ca is wide enough to take in part of the neighbours' states, so its weight at the Fermi level can be too high."], "values": {"filled_shells": {"Ni 3d": {"electrons_per_atom": 8.9, "centre_eV": -2.09, "lower_mark_eV": -3.3, "upper_mark_eV": -0.8}, "Pd 4d": {"electrons_per_atom": 9.3, "centre_eV": -4.29, "lower_mark_eV": -5.9, "upper_mark_eV": -2.1}, "Si 3p": {"electrons_per_atom": 3.2, "centre_eV": -3.44, "lower_mark_eV": -6.4, "upper_mark_eV": -0.6}}, "states_at_the_fermi_level_per_eV_per_atom": 0.53, "mean_states_per_eV_per_atom_in_ranges_from_the_fermi_level": {"−1.5 to 0 eV": 0.56, "−0.3 to 0 eV": 0.59, "0 to 0.3 eV": 0.52, "0 to 1.5 eV": 0.37}, "shares_at_the_fermi_level_percent": {"Si 3p": 34, "Ni 3d": 29, "Ca 3d": 14, "Pd 4d": 12, "the rest": 12}, "states_at_the_fermi_level_per_eV_per_atom_of_its_element": {"Ca 3d": 0.38, "Ni 3d": 0.77, "Pd 4d": 0.32, "Si 3p": 0.45}}, "structure": {"cell": {"a": 4.072, "c": 9.826}, "sites": [["Ca", "2a", 0, 0, 0], ["Ni", "2c", 0, 0.5, 0.25], ["Pd", "2d", 0, 0.5, 0.75], ["Si", "4e", 0, 0, 0.3757]], "relaxed_in": "r²SCAN", "starting_structure": "a calculated one from the Open Quantum Materials Database"}, "ground_state": {"method": "r²SCAN", "program": "our DFT code", "energy_above_hull_meV_per_atom": 30, "magnetic_order": "none"}, "notes_on_the_results": {"notes": ["Within 1.5 eV of the Fermi level the density of states, per eV and atom and averaged over about 0.1 eV, is highest (0.72) at −1.20 eV. It stays above half of that from −1.43 to +0.68 eV. Within 1.5 eV of the Fermi level it is lowest (0.26) at the upper end of that range."]}, "run_times": {"this_property": ["Our DFT code, r²SCAN single point with density of states, 2 runs (5 atoms, 10×10×10 k-mesh, 18×18×18 k-mesh for the density of states): 41 to 60 s each on 4 vCPUs (AMD EPYC).", "Of these, the runs added for the analysis of the shells (methods run: r²SCAN) used 2.7 vCPU-minutes.", "Of these, the runs added for the analysis of the Fermi level (methods run: r²SCAN) used 4.0 vCPU-minutes.", "A calculation may also rest on runs that weren't added for it."]}}